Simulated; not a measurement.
{"material": "amorphous SiO₂/largely crystalline HfO₂ with an oxide layer of 50% Dy and 50% Sm", "family": "dipole layers between amorphous silica and largely crystalline hafnia", "design": {"dopant": "Dy", "codopant": "Sm", "share": 50}, "added_cations_1e14_per_cm2": {"Dy": 3.63, "Sm": 3.63}, "method": "Learned potentials made this structure. NEP89 quenched the two films, and PET-MAD relaxed them, and then, with every mass set to 25 u, melted the middle of the stack at 5000 K, held it at 3200 K for 4.5 ps, cooled it to 1400 K in 9 ps and then to 100 K, and relaxed it. r²SCAN in our DFT code at 500 eV (PAW, Γ point, dipole correction) then relaxed it for up to 12 steps, towards 0.12 eV/Å. Atoms tagged 0 stayed where the potentials put them, and those tagged 2 moved as one body. The undoped stacks' and crystalline oxides' values were calculated beforehand in our DFT code, with the same PAW files. A threshold shift is the vacuum step of a blank, which is the same stack with a layer of HfO₂, less this stack's. The learned potential is poor for open 4f shells, so it melted Y in place of Dy, and only the DFT relaxation tells the two apart. There Dy is trivalent, with its 4f electrons held in the core, so their levels are left out of the gap. The learned potential is poor for open 4f shells, so it melted Y in place of Sm, and only the DFT relaxation tells the two apart. There Sm is trivalent, with its 4f electrons held in the core, so their levels are left out of the gap.", "check_against_measurements": "This method missed its check: for six elements, differences between mean shifts were 0.32 V off, where 0.25 was allowed and predicting no change gives 0.44. That supports a large change's direction, and not its size. The other quantities are unchecked. Measured with Dy alone, in other stacks: about −0.25 V from a 1 nm cap, of which an unknown share reached the interface (Van Elshocht et al., Journal of Vacuum Science and Technology B 27, 209, 2009). No measured shift was compared for Sm.", "limits": "There is no silicon channel, gate metal or fixed charge, and the layer was put at the interface by hand. The potentials have no explicit long-range electrostatics. PET-MAD's energies favour large dipoles more than r²SCAN's do, so it probably exaggerates differences between layers. The slab's free faces can set its gap. The melt's height is fixed by an assumed volume for each oxide, which the added thickness mostly repeats.", "note": "This is one small glass. Its step scatters from glass to glass by 0.6 to 1.2 V, depending on the layer, so only the mean of many is a prediction. A state's shares are as our DFT code divides it among the atoms, and another division would give other shares.", "caution": "Some of these results are doubtful; see the notes after them.", "zero_of_the_shifts": "The blank only adds HfO₂ to HfO₂, which should shift nothing, yet its vacuum step lies 0.26 ± 0.05 V from that of the stack with no layer, for an unknown cause. So the zero of these shifts is unsure by about that much, and those from the blank were mostly more negative than the measured ones.", "threshold_shift_of_all_cells_V": {"mean": -0.524, "standard_error": 0.077, "cells": 128, "mean_from_the_stack_with_no_layer": -0.259}, "r2SCAN": {"vacuum_step_hafnia_less_silica_eV": -0.824, "slab_gap_eV": 4.365, "highest_filled_state_shares": {"O": 0.94, "Si": 0.0, "Hf": 0.04, "Dy": 0.01, "Sm": 0.02}, "lowest_empty_state_shares": {"O": 0.43, "Si": 0.01, "Hf": 0.54, "Dy": 0.01, "Sm": 0.01}, "threshold_shift_V": -0.604, "largest_force_left_eV_per_angstrom": 0.111, "dopants": {"Dy": {"effective_coordination_number": 5.05, "oxygen_bond_angstrom": 2.249, "share_of_its_oxygens_on_Si": 0.37, "share_of_its_oxygens_on_Hf": 0.58}, "Sm": {"effective_coordination_number": 5.49, "oxygen_bond_angstrom": 2.316, "share_of_its_oxygens_on_Si": 0.43, "share_of_its_oxygens_on_Hf": 0.62}}, "Si_O_Si_bridges": 43, "oxygens_on_one_Si": 10, "O_O_bonds": 0}, "structure_from_the_learned_potentials": {"cell_angstrom": [10.5, 10.5, 29.0], "elements": "O Si Si Si O O O Si O O O Si Si O Si O Si Si Si O Si O O Si O O O Si Si O O O O O Si O O Si O O Si O O O O Si O O Si O O O O Si O Si O O O Si Si O O Si O O O O O O O O O O O O O O O Hf O O O Hf O O O Hf O O Hf O Hf O O O O Hf O O O Hf O O Hf O O Hf Hf Hf O O O Hf O Hf O O O O O Hf Hf Hf Hf O O O Hf Hf O O Hf O O O Hf Hf Hf O Hf O O O Dy O O Sm O O O O Dy O O O Dy Sm Dy O Sm O Sm O", "tags": "00111100000110111001000110100110001110100111110011010100111110001101111012212111111212121221211121122221122121122121221212122111122212221121222111111111111111111111", "positions_angstrom": [[3.377, 3.662, 5.744], [4.443, 4.417, 6.728], [7.343, 6.816, 8.761], [3.574, 0.587, 15.336], [6.094, 7.143, 15.136], [2.684, 6.66, 11.543], [4.053, 10.207, 8.192], [3.452, 9.07, 7.19], [10.32, 10.194, 5.557], [0.429, 7.787, 6.841], [9.6, 4.135, 7.055], [3.097, 10.353, 12.225], [4.891, 0.106, 9.531], [0.727, 4.237, 5.1], [6.581, 3.142, 11.496], [3.673, 10.436, 13.77], [1.439, 7.714, 11.339], [1.226, 7.245, 8.189], [0.24, 4.218, 8.174], [6.784, 4.544, 12.4], [5.361, 7.169, 6.672], [0.87, 9.965, 8.012], [9.397, 2.346, 5.066], [6.222, 7.778, 13.625], [0.848, 1.275, 9.822], [4.699, 8.564, 6.285], [4.167, 10.166, 16.545], [9.644, 3.925, 5.468], [10.428, 0.563, 8.687], [9.191, 5.1, 11.757], [9.036, 0.081, 9.301], [4.219, 6.012, 6.605], [7.773, 5.666, 7.7], [6.551, 6.678, 5.68], [1.562, 2.144, 10.971], [4.898, 1.692, 9.316], [10.115, 3.82, 9.575], [0.819, 9.331, 6.512], [2.146, 1.233, 12.199], [2.749, 7.837, 8.027], [1.814, 3.294, 5.947], [8.247, 8.154, 8.784], [1.973, 0.841, 15.644], [7.469, 6.946, 12.837], [0.26, 7.365, 12.391], [3.502, 6.557, 12.953], [6.019, 4.172, 6.335], [0.948, 5.666, 8.285], [7.92, 9.479, 9.716], [6.398, 10.039, 9.45], [9.992, 1.498, 7.434], [2.037, 9.175, 11.872], [1.41, 1.772, 5.536], [4.268, 3.13, 9.602], [2.364, 9.515, 6.061], [7.235, 5.285, 6.19], [4.822, 7.577, 12.85], [2.802, 3.018, 10.372], [0.924, 7.723, 9.777], [9.531, 3.66, 11.059], [7.674, 5.754, 11.766], [4.112, 3.984, 8.252], [5.928, 7.349, 8.2], [10.37, 1.303, 5.852], [7.284, 6.162, 10.259], [0.328, 2.932, 11.798], [1.483, 3.366, 7.544], [8.102, 9.086, 11.217], [4.173, 10.336, 10.993], [8.121, 2.842, 10.978], [5.48, 3.775, 10.465], [8.346, 4.826, 5.074], [1.61, 5.599, 16.266], [3.423, 5.311, 22.116], [10.422, 0.06, 22.113], [8.637, 1.368, 20.177], [6.922, 7.838, 21.926], [5.23, 3.626, 19.445], [6.519, 1.349, 18.028], [3.566, 7.824, 19.724], [5.084, 4.648, 16.028], [1.734, 1.558, 20.217], [7.192, 2.842, 15.054], [10.423, 3.837, 23.502], [3.116, 6.938, 18.008], [8.671, 2.544, 23.873], [10.257, 4.113, 18.026], [1.672, 1.174, 22.395], [10.172, 3.782, 14.706], [5.172, 7.796, 23.881], [3.423, 3.836, 23.498], [9.395, 7.629, 14.896], [5.174, 1.173, 22.396], [3.249, 4.202, 18.002], [1.674, 6.94, 20.172], [3.151, 9.709, 19.279], [3.421, 2.585, 21.912], [7.838, 7.473, 16.155], [5.269, 1.181, 20.301], [1.676, 4.984, 23.932], [3.422, 0.058, 22.11], [8.672, 6.429, 22.413], [1.672, 2.543, 23.866], [8.599, 3.912, 20.044], [8.702, 3.487, 16.108], [8.673, 10.24, 23.929], [10.423, 5.313, 22.12], [6.922, 7.749, 19.822], [10.421, 9.093, 23.508], [10.391, 2.817, 19.766], [3.634, 1.76, 18.198], [5.172, 2.542, 23.868], [10.415, 2.589, 21.914], [8.659, 5.31, 18.543], [5.173, 4.982, 23.931], [10.26, 7.99, 19.78], [10.413, 7.84, 21.927], [8.67, 7.797, 23.888], [5.494, 8.813, 18.972], [6.921, 2.586, 21.913], [8.453, 9.055, 19.708], [8.672, 1.176, 22.398], [6.988, 2.606, 19.747], [5.175, 6.425, 22.409], [6.924, 3.836, 23.501], [8.653, 6.555, 20.292], [5.175, 6.681, 20.336], [7.324, 3.747, 17.831], [4.923, 0.146, 18.535], [3.422, 9.092, 23.505], [6.924, 5.312, 22.118], [1.674, 10.239, 23.926], [1.545, 5.474, 18.284], [5.171, 10.238, 23.927], [1.67, 7.797, 23.88], [8.674, 4.984, 23.933], [5.022, 3.274, 17.394], [3.229, 2.986, 19.83], [6.923, 9.091, 23.507], [1.549, 4.132, 19.924], [1.673, 6.426, 22.41], [6.923, 0.058, 22.113], [3.42, 7.836, 21.924], [10.291, 6.644, 18.322], [0.331, 6.013, 14.594], [9.242, 1.507, 16.07], [8.692, 5.542, 16.317], [1.759, 0.392, 18.054], [2.546, 7.019, 14.195], [4.431, 2.002, 15.441], [7.857, 9.446, 16.572], [3.996, 5.095, 13.377], [9.15, 8.794, 12.977], [5.97, 2.088, 12.502], [0.257, 9.395, 18.5], [0.002, 1.562, 18.279], [0.3, 1.693, 14.407], [5.326, 3.554, 14.086], [8.854, 0.141, 18.199], [9.343, 0.336, 13.679], [7.548, 0.566, 14.934], [6.924, 9.205, 13.818], [3.692, 6.304, 15.992], [7.299, 6.838, 18.05]]}, "structure_after_r2SCAN": {"cell_angstrom": [10.5, 10.5, 29.0], "elements": "O Si Si Si O O O Si O O O Si Si O Si O Si Si Si O Si O O Si O O O Si Si O O O O O Si O O Si O O Si O O O O Si O O Si O O O O Si O Si O O O Si Si O O Si O O O O O O O O O O O O O O O Hf O O O Hf O O O Hf O O Hf O Hf O O O O Hf O O O Hf O O Hf O O Hf Hf Hf O O O Hf O Hf O O O O O Hf Hf Hf Hf O O O Hf Hf O O Hf O O O Hf Hf Hf O Hf O O O Dy O O Sm O O O O Dy O O O Dy Sm Dy O Sm O Sm O", "tags": "00111100000110111001000110100110001110100111110011010100111110001101111012212111111212121221211121122221122121122121221212122111122212221121222111111111111111111111", "positions_angstrom": [[3.377, 3.662, 5.744], [4.443, 4.417, 6.728], [7.367, 6.846, 8.724], [3.614, 0.631, 15.125], [6.089, 7.321, 14.953], [2.688, 6.81, 11.33], [4.053, 10.207, 8.192], [3.452, 9.07, 7.19], [10.32, 10.194, 5.557], [0.429, 7.787, 6.841], [9.6, 4.135, 7.055], [3.103, 10.36, 12.121], [4.926, 0.116, 9.485], [0.727, 4.237, 5.1], [6.697, 3.112, 11.454], [3.72, 10.358, 13.632], [1.391, 7.796, 11.235], [1.226, 7.245, 8.189], [0.24, 4.218, 8.174], [6.855, 4.557, 12.291], [5.361, 7.169, 6.672], [0.87, 9.965, 8.012], [9.397, 2.346, 5.066], [6.266, 7.885, 13.417], [0.868, 1.291, 9.798], [4.699, 8.564, 6.285], [4.012, 10.209, 16.406], [9.644, 3.925, 5.468], [10.428, 0.563, 8.687], [9.257, 5.135, 11.708], [9.065, 0.082, 9.349], [4.219, 6.012, 6.605], [7.773, 5.666, 7.7], [6.551, 6.678, 5.68], [1.595, 2.166, 10.927], [4.904, 1.695, 9.245], [10.175, 3.806, 9.574], [0.819, 9.331, 6.512], [2.216, 1.274, 12.14], [2.749, 7.837, 8.027], [1.814, 3.294, 5.947], [8.26, 8.191, 8.647], [2.044, 1.074, 15.323], [7.525, 6.961, 12.788], [0.245, 7.439, 12.304], [3.496, 6.743, 12.744], [6.019, 4.172, 6.335], [0.948, 5.666, 8.285], [7.924, 9.466, 9.642], [6.435, 10.081, 9.362], [9.992, 1.498, 7.434], [1.964, 9.285, 11.705], [1.41, 1.772, 5.536], [4.288, 3.12, 9.585], [2.364, 9.515, 6.061], [7.235, 5.285, 6.19], [4.888, 7.667, 12.603], [2.822, 3.05, 10.34], [0.822, 7.785, 9.702], [9.595, 3.69, 11.051], [7.744, 5.79, 11.709], [4.112, 3.984, 8.252], [5.928, 7.349, 8.2], [10.37, 1.303, 5.852], [7.34, 6.19, 10.208], [0.386, 2.952, 11.788], [1.483, 3.366, 7.544], [8.032, 8.944, 11.104], [4.22, 10.336, 10.937], [8.212, 2.855, 10.894], [5.494, 3.696, 10.502], [8.346, 4.826, 5.074], [1.68, 5.778, 16.062], [3.507, 5.48, 21.877], [10.506, 0.228, 21.874], [8.718, 1.532, 19.932], [7.005, 8.007, 21.686], [5.318, 3.783, 19.308], [6.571, 1.573, 17.781], [3.646, 8.025, 19.52], [5.042, 4.773, 15.84], [1.798, 1.749, 19.957], [7.214, 3.179, 14.887], [10.506, 4.005, 23.262], [3.129, 7.177, 17.815], [8.755, 2.712, 23.634], [10.306, 4.281, 17.779], [1.756, 1.342, 22.156], [10.213, 3.974, 14.468], [5.255, 7.964, 23.642], [3.507, 4.004, 23.259], [9.462, 7.923, 14.764], [5.258, 1.341, 22.156], [3.36, 4.439, 17.892], [1.743, 7.125, 19.96], [3.259, 9.92, 19.134], [3.505, 2.753, 21.673], [7.862, 7.707, 15.939], [5.408, 1.293, 20.074], [1.76, 5.152, 23.693], [3.506, 0.226, 21.87], [8.756, 6.598, 22.173], [1.755, 2.712, 23.627], [8.683, 4.093, 19.821], [8.784, 3.701, 15.893], [8.756, 10.408, 23.69], [10.507, 5.482, 21.881], [6.99, 7.926, 19.579], [10.505, 9.261, 23.269], [10.464, 2.97, 19.514], [3.765, 1.983, 17.971], [5.256, 2.71, 23.628], [10.499, 2.757, 21.675], [8.748, 5.499, 18.32], [5.257, 5.151, 23.692], [10.323, 8.167, 19.546], [10.497, 8.008, 21.687], [8.753, 7.965, 23.648], [5.567, 8.975, 18.699], [7.005, 2.755, 21.674], [8.51, 9.233, 19.457], [8.756, 1.345, 22.159], [7.094, 2.785, 19.544], [5.258, 6.593, 22.17], [7.008, 4.004, 23.261], [8.725, 6.736, 20.052], [5.253, 6.864, 20.097], [7.359, 3.98, 17.627], [5.004, 0.329, 18.341], [3.506, 9.26, 23.265], [7.008, 5.48, 21.878], [1.757, 10.407, 23.687], [1.636, 5.664, 18.079], [5.255, 10.407, 23.688], [1.753, 7.965, 23.64], [8.758, 5.153, 23.694], [5.179, 3.467, 17.271], [3.27, 3.194, 19.608], [7.006, 9.259, 23.268], [1.574, 4.319, 19.709], [1.756, 6.594, 22.17], [7.007, 0.227, 21.874], [3.504, 8.005, 21.685], [10.37, 6.823, 18.1], [0.301, 6.2, 14.484], [9.25, 1.706, 15.79], [8.817, 5.769, 16.061], [1.85, 0.521, 17.739], [2.57, 7.305, 13.956], [4.656, 1.899, 15.174], [7.806, 9.648, 16.354], [3.893, 5.263, 13.178], [9.197, 8.987, 12.844], [6.218, 2.02, 12.495], [0.275, 9.544, 18.227], [0.039, 1.742, 18.002], [0.302, 1.878, 14.172], [5.238, 3.689, 13.901], [8.894, 0.315, 17.934], [9.338, 0.57, 13.358], [7.421, 0.861, 14.611], [6.973, 9.306, 13.595], [3.793, 6.617, 15.776], [7.374, 7.012, 17.809]]}, "notes_on_the_results": {"known_limit": "Where our DFT code holds a lanthanide's 4f shell in the core, it uses pslibrary's PAW files with an added f projector. That projector was set by agreement with VASP, so a repeat in VASP isn't wholly independent. "}, "run_times": ["melt and quench of 2 cells with the learned potential PET-MAD, 64 runs (164 atoms): 3,714 to 6,602 s each on 4 vCPUs (AMD EPYC).", "r²SCAN relaxation in our DFT code, 128 runs (164 atoms): 125 to 1,239 s each on 16 vCPUs (AMD EPYC, Intel Xeon).", "HSE06 single point in our DFT code, 4 runs (164 atoms): 522 to 854 s each on 16 vCPUs (AMD EPYC, Intel Xeon)."]}